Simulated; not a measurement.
{"formula": "Rb3Pu2Br8", "space_group": "C2/m", "property": "plasma frequency and Fermi velocity", "method": {"name": "r²SCAN+U (U = 1 eV on Pu)", "program": "The DFT code and BoltzTraP2 26.3.1", "known_error": "In our tests on 28 metals, its plasma frequencies missed the measured ones by 13% in the median and were mostly too high, most of all in the magnets Fe and FeSn, at 1.7 and 2.6 times the measured."}, "notes": ["BoltzTraP2 interpolated the bands from 281 irreducible k-points. The sums over the Fermi surface are at 300 K, without spin–orbit coupling. The plasma frequency is Drude's, unscreened. All electrons are taken to have one mean free path λ, which isn't calculated. Correlations that make electrons heavier are left out.", "In reality an actinide's 5f bands are much changed by spin–orbit coupling and by correlation, which are left out, so these figures are only a rough guide wherever those bands reach the Fermi level.", "These figures depend on the U, and this method can leave a real Mott insulator metallic.", "These are the figures of the magnetic order that is given, and can change much with that order.", "The remaining notes are on the crystal's structure and ground state.", "In our tests, r²SCAN+U put plutonium's dihalides, Pu₂Cl₅ and Pu₂Br₅ 40 to 110 meV per atom below mixtures of the metal and the trihalide. That is doubtful, since a study of the phase diagram of Pu and PuCl₃ found no lower chloride (Los Alamos report LADC-5728).", "The ground state's moments on plutonium are the spins alone, without the orbital moments that spin–orbit coupling brings. The real moments on plutonium, and their order, may be quite different, and in many such metals they vanish.", "r²SCAN+U can choose the wrong magnetic order, or give one to a crystal that really has none."], "caution": "Some of these results are doubtful; see the notes after them.", "structure": {"cell": {"a": 16.796, "b": 9.114, "c": 7.904, "beta": 107.47}, "sites": [["Rb", "2a", 0, 0, 0], ["Rb", "4h", 0, 0.2634, 0.5], ["Pu", "4i", 0.2518, 0, 0.5233], ["Br", "4i", 0.1287, 0, 0.725], ["Br", "4i", 0.354, 0, 0.2881], ["Br", "8j", 0.1498, 0.2376, 0.2885]], "relaxed_in": "r²SCAN+U (U = 1 eV on Pu)", "starting_structure": "a calculated one from the Alexandria database"}, "values": {"plasma_frequency_eV": 0.26, "rms_fermi_velocity_1e5_m_per_s": 0.33, "resistivity_times_mean_free_path_1e-16_ohm_m2": 331, "lowest_plasma_frequency_eV": 0.02, "highest_plasma_frequency_eV": 0.45, "resistivity_times_mean_free_path_along_best_axis_1e-16_ohm_m2": 118, "resistivity_times_mean_free_path_along_worst_axis_1e-16_ohm_m2": null, "spin_polarisation_of_current_percent": 100}, "ground_state": {"method": "r²SCAN+U", "program": "dft", "energy_above_hull_meV_per_atom": 60, "magnetic_order": "ferromagnetic", "kind_of_order_is_decided_in_this_method": false}, "notes_on_the_results": {"notes": ["The plasma frequency is 0.45 eV along b, 0.04 at 2° from a and 0.02 at 2° from the normal to the ab plane, with a root mean square of 0.26.", "The resistivity times λ is 118 × 10⁻¹⁶ Ω m² along b, 2400 at 2° from a and 5900 at 2° from the normal to the ab plane, with a harmonic mean of 331. A product of over 999 isn't given as a value, since it is only rough, and the k-mesh's noise can make it far too low.", "The mean plasma frequency is 0.26 eV for the majority spin and 0.00 eV for the minority spin, which add in squares. In these sums the two spins have 1.04 and 0.00 states per eV and atom. With one relaxation time, the current's spin polarisation is 100%, in favour of the majority spin.", "A plasma frequency under 0.2 eV may be mostly the k-mesh's noise.", "The remaining notes are on the crystal's structure and ground state.", "The lowest calculated mixture of competing phases rests on the fitted energy of Pu, with which that metal's compounds can be off by 1 eV for each of its atoms. Alloys and other metal-rich compounds of Pu are left out in r²SCAN+U, and one of them might lower the mixture.", "The magnetic order is undecided, since the lowest states are too close to rank with confidence.", "The crystal comes out as a metal with its U, which suits insulators: a U favours moments, and an order of charges or orbitals that would open a gap can be missed."]}, "run_times": {"this_property": ["r²SCAN+U single point with band energies, 5 runs (13 atoms, 216 k-points, spin-polarised): from 2.1 min (bands at 40 k-points) to 11 min (bands at 320 k-points) on 16 vCPUs (Intel Xeon), summing to 28 min.", "BoltzTraP2, band interpolation and Boltzmann transport, 3 runs (13 atoms, 2 bands): from 3 s (40 irreducible k-points) to 3 s (281 irreducible k-points) on 4 vCPUs (AMD EPYC), summing to 9 s.", "Together these used 7.6 vCPU-hours."]}}